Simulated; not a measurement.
{"formula": "Sc2NiPt", "space_group": "P4/mmm", "property": "orbital make-up of the electronic states", "method": {"name": "r²SCAN, with Löwdin's projections of the states", "program": "our DFT code", "known_error": "In our tests on 61 crystals, our DFT code and VASP agreed within 0.05 eV on a centre and 1 point on a share nine times in ten, but another choice of orbitals often changes a share by 10 to 60% of itself, and typically moves a centre by 0.1 eV, or by 0.3 for an early metal's d and 0.7 for a metal's p."}, "notes": ["Our DFT code projects the states on free atoms' orbitals, made orthogonal by Löwdin's method, and our own script averages over energy, so counts and shares are approximate.", "A shell's centre is the mean energy of the middle 80% of its filled states, over all its element's atoms, and its marks are the means around their 10% and 90% points. Its count includes its share of the bonds, so a formally empty shell has one too.", "Energies are from the Fermi level, and states are counted down to −12 eV, or −17 for Sc 3d. A shell may have gaps between its marks, so its centre is a mean and needn't be a level. Weight in a distant band can pull a mark far out, and the centre too.", "Densities of states are of both spins, and are converged to about 5%, except beside narrow peaks and in dips. Those at the Fermi level are averaged over about 0.1 eV, so beside a steep edge they take in its tail.", "The rest of the states lies in shells that aren't named, such as most elements' outer s, or in no orbital, as between the atoms. Most metals' empty p shells aren't projected on, so their neighbours' counts and shares take in part of that weight.", "The d shell of Sc is wide enough to take in part of the neighbours' states, so its weight in the filled states and at the Fermi level can be too high.", "These states are calculated without spin–orbit coupling, which would split Pt 5d."], "caution": "The crystal's structure or ground state is in some doubt; see the notes after the results.", "values": {"filled_shells": {"Sc 3d": {"electrons_per_atom": 1.9, "centre_eV": -2.59, "lower_mark_eV": -4.8, "upper_mark_eV": -0.4}, "Ni 3d": {"electrons_per_atom": 8.9, "centre_eV": -2.07, "lower_mark_eV": -2.8, "upper_mark_eV": -1.2}, "Pt 5d": {"electrons_per_atom": 9.0, "centre_eV": -3.87, "lower_mark_eV": -4.9, "upper_mark_eV": -2.3}}, "states_at_the_fermi_level_per_eV_per_atom": 0.6, "mean_states_per_eV_per_atom_in_ranges_from_the_fermi_level": {"−1.5 to 0 eV": 0.52, "−0.3 to 0 eV": 0.59, "0 to 0.3 eV": 0.65, "0 to 1.5 eV": 0.92}, "shares_at_the_fermi_level_percent": {"Sc 3d": 43, "Ni 3d": 20, "Pt 5d": 9, "the rest": 27}, "states_at_the_fermi_level_per_eV_per_atom_of_its_element": {"Sc 3d": 0.52, "Ni 3d": 0.49, "Pt 5d": 0.22}}, "structure": {"cell": {"a": 3.226, "c": 6.411}, "sites": [["Sc", "2g", 0, 0, 0.241], ["Ni", "1c", 0.5, 0.5, 0], ["Pt", "1d", 0.5, 0.5, 0.5]], "relaxed_in": "r²SCAN", "starting_structure": "a calculated one from the Open Quantum Materials Database"}, "ground_state": {"method": "r²SCAN", "program": "our DFT code", "energy_above_hull_meV_per_atom": 17, "magnetic_order": "none"}, "notes_on_the_results": {"notes": ["Within 1.5 eV of the Fermi level the density of states, per eV and atom and averaged over about 0.1 eV, is highest (1.36) at +1.35 eV. Within 1.5 eV of the Fermi level it is lowest (0.35) at −0.95 eV.", "The remaining notes are on the crystal's structure and ground state.", "Another structure of this formula, one from the Materials Project in space group Fm-3m, lies 17 meV per atom below the crystal."]}, "run_times": {"this_property": ["Our DFT code, r²SCAN single point with density of states (4 atoms, 726 k-points, 4,000-point k-mesh for the density of states): 36 s on 4 vCPUs (Intel Xeon)."]}}